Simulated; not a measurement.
{"formula": "Zn3In2Se6", "space_group": "R3", "property": "point defect", "of": {"defect": "Se on In's site", "site": ["In", "3a", 0, 0, 0.1632]}, "method": {"name": "HSE06 supercell at one k-point, with the atoms held where r²SCAN+rVV10 left them after a search in PBEsol, and corrected for its size", "program": "VASP 6.6.1, with our DFT code for the band gap and the permittivities, and pydefect 0.10.1 for the correction"}, "notes": ["Charges from +3 to −3 were calculated, in a supercell of 55 atoms whose images lie 10.4 Å apart. There, at one mean-value k-point, away from Γ, VASP relaxed 28 defect structures with PBEsol, and then, with r²SCAN+rVV10, the best at each charge that the defect held. A relaxation stops, often at its first step in the second functional, once it is predicted to gain under 4 meV more in the first or 8 meV in the second, and that gain is counted. One that runs out of steps may have up to 50 meV left. The size correction (after Kumagai and Oba) uses a static permittivity of 9.7 to 11.1 by axis. Of two sites it is on the one that is lowest at a charge of +3, by 0.07 eV in PBEsol. Its other charges were started only there, and on another site its levels may differ.", "Only the nearest neighbours are listed, so longer bonds may be left out.", "The remaining notes are on the crystal's structure and ground state.", "The gap in r²SCAN+rVV10 is typically 20 to 30% too narrow, by our tests."], "structure": {"cell": {"a": 6.956, "c": 19.848}, "sites": [["Zn", "9b", 0.0016, 0.3139, 0], ["In", "3a", 0, 0, 0.1632], ["In", "3a", 0, 0, 0.4964], ["Se", "3a", 0, 0, 0.2957], ["Se", "3a", 0, 0, 0.6279], ["Se", "3a", 0, 0, 0.9503], ["Se", "9b", 0.0363, 0.3699, 0.456]], "relaxed_in": "r²SCAN+rVV10", "starting_structure": "a calculated one, made by putting other elements into a structure from the Materials Project or the Crystallography Open Database and relaxing it with the learned potential PET-OMat"}, "values": {"host_band_gap_eV": 1.88, "stable_charges": [1, 0, -1], "transition_levels": [{"charges": "+1/0", "above_valence_band_eV": 0.73, "below_conduction_band_eV": 1.16}, {"charges": "0/-1", "above_valence_band_eV": 1.04, "below_conduction_band_eV": 0.84}]}, "ground_state": {"method": "r²SCAN+rVV10", "program": "our DFT code", "energy_above_hull_meV_per_atom": 19, "magnetic_order": "none"}, "notes_on_the_results": {"notes": ["VASP then ran HSE06 on five of the defect's structures and on the perfect cell, with the atoms held. Those are the states that were stable in r²SCAN or might become so, and the hybrid hasn't tested any other charge. The valence-band top is the perfect cell's highest level, moved by r²SCAN's step from its k-point to the true top, and the gap of 1.9 eV is HSE06's by our DFT code.", "As the Fermi level rises through the gap, the defect's charge goes from +1 to 0, then −1. (+1/0) lies 0.73 eV above the valence-band top and 1.16 eV below the conduction-band bottom. (0/−1) lies 1.04 eV above the valence-band top and 0.84 eV below the conduction-band bottom.", "Counting from the valence-band top, the study from r²SCAN+rVV10's energies, in the same gap, has (+1/0) at 0.73 eV; (0/−1) at 1.05 eV.", "At a charge of +1, it has 4 Se at 2.49 to 2.84 Å, where In had 4 Se at 2.58 to 2.63 Å. At a charge of 0, with one unpaired electron and 64% of the atoms' spin on two Se, it has 3 Se at 2.52 to 2.56 Å, where In had 4 Se at 2.58 to 2.63 Å (of which 1 Se is now 3.14 Å away), and lies 0.4 Å off the site. At a charge of −1, it has 3 Se at 2.47 to 2.70 Å, where In had 4 Se at 2.58 to 2.63 Å (of which 1 Se is now 3.50 Å away), and lies 0.9 Å off the site."], "on_the_method": {"known_error": "This sort of defect wasn't checked systematically, but donors' levels deeper than 0.1 eV were 0.3 eV from measured ones on average, and anion vacancies' 0.5 eV."}}, "run_times": {"this_property": ["Our DFT code, r²SCAN single point, 2 runs (11 atoms): 11 s (50 k-points) and 24 s (162 k-points) on 4 vCPUs (AMD EPYC).", "Our DFT code, r²SCAN single point with band energies, 4 runs (11 atoms): from 11 s (50 k-points, bands at 3 k-points) to 28 s (81 k-points, bands at 4 k-points) on 4 vCPUs, summing to 77 s.", "Our DFT code, HSE06 single point (11 atoms, 4×4×4 k-mesh): 53 s on 16 vCPUs (AMD EPYC).", "Our DFT code, r²SCAN DFPT Γ-point phonons, permittivity and Born charges with their ground state (11 atoms, 98 k-points, further k-points of its own for the field's response): 72 s on 16 vCPUs (AMD EPYC).", "pydefect, finite-size charge corrections, 33 runs: 2 to 5 s each on 4 vCPUs, summing to 86 s.", "Its runs, timed or not, include those on the perfect crystal, and the semilocal search for the defect's structures."]}}